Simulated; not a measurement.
{"formula": "La4Ti3O12", "space_group": "R-3", "property": "core-level binding energy in X-ray photoemission", "of": {"line": "O 1s"}, "method": {"name": "HSE06 without the valence electrons' spin–orbit coupling, with a core electron taken out of one atom in a supercell of 76 atoms, and the valence electrons relaxed (ΔSCF)", "program": "dft", "known_error": "In our tests without moments, this calculation in HSE06 missed 25 measured lines of B to Ti by 0.45 eV on average, mostly on the low side."}, "notes": ["The hole leaves the supercell charged. The DFT code adds 0.39 eV for its periodic images, with the electrons' permittivity of 5.0 to 5.7 that it gives in r²SCAN.", "Counted from the valence band's top, an energy tells as much of that top as of the atom's charge, and a spectrum that is counted from the Fermi level would lie higher.", "The sites of O are numbered as the structure lists them, and a value without a site is the mean over its atoms.", "The energies are the calculation's own, with no measured line to set their scale. In the supercell, the DFT code's search for a lower state of the electrons was off. Satellites, vibrations and surfaces are left out.", "The remaining notes are on the crystal's structure and ground state.", "In a wide-gap oxide of Ti, V, Nb, Ta, Mo or W, the gap in r²SCAN is typically 0 to 15% below the measured edge of absorption, by our tests."], "structure": {"cell": {"a": 5.562, "c": 26.213}, "sites": [["La", "6c", 0, 0, 0.134], ["La", "6c", 0, 0, 0.2877], ["Ti", "3a", 0, 0, 0], ["Ti", "6c", 0, 0, 0.4245], ["O", "18f", -0.001, 0.4408, 0.2921], ["O", "18f", 0.0057, 0.5698, 0.8778]], "relaxed_in": "r²SCAN", "starting_structure": "a measured one from the Crystallography Open Database"}, "values": {"binding_energy_from_the_valence_band_top_eV": 526.11, "binding_energy_from_the_valence_band_top_by_site_eV": {"O1": 526.21, "O2": 526.0}, "counted_from": "the valence band's top"}, "ground_state": {"method": "r²SCAN", "program": "dft", "energy_above_hull_meV_per_atom": 9, "magnetic_order": "none"}, "notes_on_the_results": {"notes": ["The same calculation in plain r²SCAN gives a mean of 527.45 eV. Part of that difference is the core's own, and alike in all of the element's crystals."]}, "run_times": {"this_property": ["HSE06 single point (19 atoms, 36 k-points): 18 s on 16 vCPUs (AMD EPYC).", "r²SCAN DFPT permittivity and Born charges with their ground state (19 atoms, 49 k-points, 49-point k-mesh for the density and further k-points of its own for the field's response): 10 s on 16 vCPUs (AMD EPYC).", "pydefect, image-charge correction: 1 s on 4 vCPUs (AMD EPYC).", "HSE06 ΔSCF core-level binding energy from a ground state and a spin-polarised core-hole run, 2 runs (76 atoms, 9 k-points): 43 to 45 min each on 32 vCPUs (AMD EPYC).", "r²SCAN single point (19 atoms, 36 k-points): 7 s on 4 vCPUs (AMD EPYC).", "r²SCAN ΔSCF core-level binding energy from a ground state and a spin-polarised core-hole run, 2 runs (76 atoms, 9 k-points): 2.2 min each on 16 vCPUs (AMD EPYC).", "Together these used 48 vCPU-hours."]}}